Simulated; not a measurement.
{"formula": "Sr5ZnGa6S15", "space_group": "Ama2", "property": "orbital make-up of the electronic states", "method": {"name": "r²SCAN, with Löwdin's projections of the states", "program": "our DFT code", "known_error": "In our tests on 61 crystals, our DFT code and VASP agreed within 0.05 eV on a centre and 1 point on a share nine times in ten, but another choice of orbitals often changes a share by 10 to 60% of itself, and typically moves a centre by 0.1 eV, or by 0.3 for an early metal's d and 0.7 for a metal's p."}, "notes": ["Our DFT code projects the states on free atoms' orbitals, made orthogonal by Löwdin's method, and our own script averages over energy, so counts and shares are approximate.", "A shell's centre is the mean energy of the middle 80% of its filled states, over all its element's atoms, and its marks are the means around their 10% and 90% points. Its count includes its share of the bonds, so a formally empty shell has one too.", "In our tests against measurement (in arXiv:1505.05245 and arXiv:2007.11150), r²SCAN put the d states of Zn and Cd 1.6 to 3.2 eV too high.", "Energies are from the valence-band top, and states are counted down to −17 eV. A shell may have gaps between its marks, so its centre is a mean and needn't be a level. Weight in a distant band can pull a mark far out, and the centre too.", "The shares of the highest filled and the lowest empty state are means over any states that are degenerate with them. Those within 0.3 eV can differ, since a flatter band nearby can outweigh that state.", "The rest of the states lies in shells that aren't named, such as most elements' outer s, or in no orbital, as between the atoms. At the lowest empty state it is so large that the named shells are a poor description. Most metals' empty p shells aren't projected on, so their neighbours' counts and shares take in part of that weight.", "The empty d shell of Sr is projected on for the shares, and not for the counts.", "The d shell of Sr is wide enough to take in part of the neighbours' states, so its weight in the filled states can be too high.", "The remaining notes are on the crystal's structure and ground state.", "The gap in r²SCAN is typically 20 to 30% too narrow, by our tests."], "structure": {"cell": {"a": 22.425, "b": 18.333, "c": 6.209}, "sites": [["Sr", "4b", 0.25, 0.1507, 0], ["Sr", "8c", 0.111, 0.365, 0.0829], ["Sr", "8c", 0.112, 0.1484, 0.533], ["Zn", "4a", 0, 0, 0.0684], ["Ga", "4b", 0.25, 0.3055, 0.4685], ["Ga", "4b", 0.25, 0.4682, 0.1266], ["Ga", "8c", 0.0285, 0.1937, 0.0105], ["Ga", "8c", 0.1597, 0.4657, 0.6057], ["S", "4b", 0.25, 0.0058, 0.2698], ["S", "4b", 0.25, 0.1835, 0.5057], ["S", "4b", 0.25, 0.3449, 0.1094], ["S", "8c", 0.0014, 0.0962, 0.8228], ["S", "8c", 0.0051, 0.3039, 0.8559], ["S", "8c", 0.0834, 0.0027, 0.3034], ["S", "8c", 0.1289, 0.2013, 0.0522], ["S", "8c", 0.1582, 0.3428, 0.5858], ["S", "8c", 0.1677, 0.018, 0.7752]], "relaxed_in": "r²SCAN", "starting_structure": "a calculated one from the Open Quantum Materials Database"}, "values": {"filled_shells": {"Zn 3d": {"electrons_per_atom": 10.0, "centre_eV": -5.46, "lower_mark_eV": -5.8, "upper_mark_eV": -4.8}, "Ga 4s": {"electrons_per_atom": 0.9, "centre_eV": -7.6, "lower_mark_eV": -13.1, "upper_mark_eV": -4.2}, "Ga 4p": {"electrons_per_atom": 1.8, "centre_eV": null, "lower_mark_eV": null, "upper_mark_eV": -1.8}, "S 3p": {"electrons_per_atom": 4.9, "centre_eV": -1.88, "lower_mark_eV": -4.7, "upper_mark_eV": -0.4}}, "shares_within_0.3_eV_of_the_valence_band_top_percent": {"S 3p": 91, "Sr 4d": 3, "Zn 3d": 2, "Ga 4p": 1, "the rest": 3}, "shares_within_0.3_eV_of_the_conduction_band_bottom_percent": {"Ga 4s": 29, "S 3p": 21, "Ga 4p": 13, "Sr 4d": 6, "the rest": 30}, "shares_of_the_highest_filled_state_percent": {"S 3p": 92, "Sr 4d": 2, "Zn 3d": 2, "Ga 4p": 1, "the rest": 3}, "shares_of_the_lowest_empty_state_percent": {"Ga 4s": 29, "S 3p": 17, "Ga 4p": 9, "Sr 4d": 5, "the rest": 40}}, "ground_state": {"method": "r²SCAN", "program": "our DFT code", "energy_above_hull_meV_per_atom": 28, "magnetic_order": "none"}, "notes_on_the_results": {"notes": ["Part of Ga 4p lies far down, among the s bands, which pull its lower mark down to −12.6 eV, and can pull its centre too, which comes out at −6.03 eV, so neither is given as a value."]}, "run_times": {"this_property": ["Our DFT code, r²SCAN single point with density of states, 2 runs (54 atoms, 75 k-points, 300-point k-mesh for the density of states): 9.2 to 24 min each on 16 vCPUs.", "Of these, the runs added for the analysis of the shells (methods run: r²SCAN) used 2.4 vCPU-hours.", "Of these, the runs added for the analysis of the band edges (methods run: r²SCAN) used 6.3 vCPU-hours.", "A calculation may also rest on runs that weren't added for it."]}}